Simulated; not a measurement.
{"formula": "CeN", "space_group": "Fm-3m", "property": "relaxed structure and ground state", "method": {"name": "OFR2", "program": "VASP 6.6.1", "in_general": "The crystal is relaxed with density functional theory in VASP, a plane-wave PAW code, using OFR2, a meta-GGA functional that takes the density's Laplacian in place of the orbitals' kinetic energy, with spin. DFT starts from a learned potential's guess (PET-MAD or PET-OMat) where that lies near the starting structure, and from the starting structure too where the guess goes far. A few collinear magnetic orders are tried wherever a moment survives, and the relaxation keeps the starting symmetry unless such an order lowers it. All this is at 0 K, for perfectly ordered crystals, without zero-point energy, spin–orbit coupling, a Hubbard U or long-range dispersion forces. VASP gives the energies, forces and stresses, and our own optimiser moves the atoms and the cell, with the stress corrected for the finite cutoff. In our tests 14 of 17 magnets with up to four atoms gave a result, for 4 to 38 core-hours each, and most larger ones hadn't after three hours on 16 CPUs. Its stress missed its energy's slope by enough to move the volumes of elemental H, Mn and Fe by 4 to 5%, and its forces on Zr were noisy by up to 0.08 eV/Å. Two elements that it doesn't take here converged in it to energies that seem too low by over 0.1 eV per atom, and a compound could do the same.", "caveats": ["In our tests this functional took one or more elements, which it isn't run on, to energies that seem too low by over 0.1 eV per atom. A compound could do the same."]}, "structure": {"cell": {"a": 5.027}, "sites": [["Ce", "4a", 0, 0, 0], ["N", "4b", 0.5, 0.5, 0.5]], "relaxed_in": "OFR2", "starting_structure": "a measured one from the Crystallography Open Database", "before_relaxation": {"space_group": "Fm-3m", "cell": {"a": 5.011}, "sites": [["Ce", "4a", 0, 0, 0], ["N", "4b", 0.5, 0.5, 0.5]]}}, "values": {"volume_Å3_per_atom": 15.87, "density_g_per_cm3": 8.06, "formation_energy_eV_per_atom": -1.653, "band_gap_eV": 0.0, "magnetic_order": "ferromagnetic", "net_spin_moment_μB_per_formula_unit": 0.54, "largest_atomic_spin_moment_μB": 0.46}, "measured": ["Measured at an unlisted temperature: a = 5.011 Å (Wyckoff, Crystal Structures, volume 1, 1963; COD 9008612). The relaxed volume is 1.0% larger."], "notes_on_the_results": {"notes": ["Relaxed CeN: space group Fm-3m, 2 atoms in the primitive cell, 15.87 Å³ per atom, 8.06 g/cm³", "Neighbours: Ce has 6 N at 2.51 Å and 12 Ce at 3.55 Å [CeN₆ octahedron]. N has 6 Ce at 2.51 Å.", "Formation energy: −1.653 eV per atom, from fcc Ce (space group Fm-3m) and N₂ molecules.", "Ce's 4f electrons are in the valence. Functionals often place such levels poorly, and we haven't tested OFR2 on them.", "Magnetism: undecided, since the lowest states are too close to rank with confidence. One has opposed spins and no net moment, and the results here are for another, which is ferromagnetic, with a net moment of 0.54 μB per formula unit (μ₀M = 0.200 T). The pairs that N bridges at over 140° are Ce–N–Ce at 5.03 Å (180°). The moments within atomic spheres, whose radii are about 0.4 of each atom's shortest bond and so grow with it, are Ce 0.46, N −0.04 μB. DFT often gives a metal weak moments that the real one lacks, so these may not be real.", "No state is clearly lower than this one, of those found from 11 collinear starts. On the structure relaxed from parallel spins, rougher runs with fewer k-points give the states these energies in meV per Ce, by the share of Ce–Ce pairs that are opposed: parallel, 0; 1/4 at 3.55 Å and half at 5.03 Å, +3.1; no moments, +17.8. With the full k-points, and relaxed only where that promised a gain, the best other state lies 0.3 meV per Ce lower. That is within these runs' error, and here parallel spins are shown. The best other state turns over less often than the simplest orders do, as with two layers up and two down, or unevenly, as with one spin in four. The lowest of those simplest orders lies at +16.5 meV per Ce with the full k-points.", "Band gap (OFR2): none, so it is a metal. The density of states at the Fermi level, averaged over about 0.1 eV, is 1.03 per eV per atom. Its spin polarisation is 52%, in favour of the majority spin."]}, "run_times": {"this_calculation": ["VASP, OFR2 single point, 18 runs (light settings): from 25 s (2 atoms, 11×11×11 k-mesh) to 9.6 min (2 atoms, 7×7×7 k-mesh, spin-polarised) on 4 vCPUs, summing to 64 min.", "VASP, OFR2 single point, 3 runs (8 atoms, spin-polarised): from 5.1 min (432 k-points, light settings) to 37 min (1,024 k-points) on 16 vCPUs, summing to 52 min.", "The learned potential PET-OMat, finite-difference Hessian to precondition DFT's relaxation, 5 runs: from 7 s to 15 s (both of those: 2 atoms) on 4 vCPUs, summing to 51 s.", "VASP, OFR2 relaxation, 3 runs (2 atoms, 3 steps): from 95 s (11×11×11 k-mesh) to 2.4 min (16×16×16 k-mesh) on 4 vCPUs (AMD EPYC), summing to 5.9 min.", "VASP, OFR2 relaxation, 2 runs (2 atoms, spin-polarised, 3 steps): 1.8 min (15×15×15 k-mesh) and 2.5 min (16×16×16 k-mesh) on 16 vCPUs (Intel Xeon).", "VASP, OFR2 relaxation (8 atoms, 1,024 k-points, spin-polarised, 3 steps): 52 min on 32 vCPUs (AMD EPYC).", "VASP, OFR2 single point with band energies (2 atoms, 16×16×16 k-mesh, bands at 132 k-points, spin-polarised): 85 s on 16 vCPUs (AMD EPYC).", "Together these used 48 vCPU-hours."]}}